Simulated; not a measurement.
{"formula": "PtZnIn", "space_group": "F-43m", "property": "optical response and colour of a metal", "method": {"name": "r²SCAN", "program": "dft", "known_error": "In our tests on 21 metals, its reflectance near 633 nm missed the measured one by 4 percentage points in the median, but by 19 to 28 in copper, TiN and AuAl₂, and in an earlier test by 38 in VN."}, "notes": ["The spectrum is that of independent particles, without local fields or spin–orbit coupling. The free electrons' damping isn't calculated, but taken as 0.1 eV. The transitions between bands are smeared by 0.1 eV, and their lifetimes, which would smooth peaks and dips, are left out.", "A reflectance is a flat surface's at normal incidence, and the colour is that of its mirror reflection in daylight. They and ε are means over polarisations. The film is free-standing and has that mean ε, and the sunlight is AM1.5G. The sphere is far smaller than the wavelength, and a value for a range is a mean over photon energy.", "The lowest plasmon is taken as the first energy at which ε₁ rises through zero with an ε₂ under 2, or under 5 if that zero is sharp. The strongest peak of energy loss can lie far higher. Over 8 eV ε₁ often grazes zero, so the plasmon can be many eV wide, and another zero could have counted. Its energy hasn't been tested against measurement."], "values": {"unscreened_plasma_energy_of_free_electrons_eV": 7.98, "lowest_plasmon_eV": 10.03, "interband_onset_eV": null, "reflectance_percent": {"450 nm": 60, "550 nm": 79, "633 nm": 86, "650 nm": 86}, "permittivity_at_633_nm": {"ε1": -19, "ε2": 7.5}, "interband_ε2": {"0.5 eV": 10, "0.75 eV": 30, "1 eV": 32, "1.25 eV": 31, "1.5 eV": 21, "2 eV": 6.2, "3 eV": 5.5, "5 eV": 4.1}, "plasmonic_quality_−ε1/ε2_at_633_nm": 2.6, "colour_CIELAB": {"L*": 91, "a*": -2, "b*": 16, "C*": 16}, "sunlight_absorbed_by_an_opaque_piece_percent": 21, "daylight_through_a_10_nm_film_percent": 41, "absorption_of_a_small_sphere_in_water_um2_per_um3": {"400 to 700 nm": 29, "700 to 1350 nm": 2.1}, "mean_interband_ε2_from_800_to_2500_nm": 27}, "structure": {"cell": {"a": 6.174}, "sites": [["Pt", "4a", 0, 0, 0], ["Zn", "4c", 0.25, 0.25, 0.25], ["In", "4d", 0.75, 0.75, 0.75]], "relaxed_in": "r²SCAN", "starting_structure": "a calculated one from the Alexandria database"}, "ground_state": {"method": "r²SCAN", "program": "dft", "energy_above_hull_meV_per_atom": 74, "magnetic_order": "none"}, "notes_on_the_results": {"notes": ["The mean ε₁ first rises through zero at 6.84 eV, but with an ε₂ of 2.2 that is too damped to count as a plasmon. With such a loss a zero counts only if its width is under a fifth of its energy, and this one's width is 2.04 eV. The lowest zero that is sharp, or has little loss, is the plasmon at 10.03 eV.", "Up to 8 eV, the mean ε₂ of the transitions between bands has local peaks of 33 at 0.9 eV and 11 at 3.8 eV. It is already over 1 at 0.3 eV, the lowest energy that is looked at, so no onset is given. A clear window, in which it stays under 1 just above the plasmon, is looked for only where the plasmon lies under 5 eV.", "Between 0.5 and 5 eV, a small sphere of it in water absorbs with its most prominent peak at 2.83 eV, where its cross-section for each volume is 64 μm² per μm³ and ε is −3.7 + 4.7i. By 5 eV that cross-section has risen further, to 119. The sphere's plasmon needs ε₁ near −3.5 and a small ε₂."]}, "run_times": {"this_property": ["r²SCAN single point with independent-particle optics (3 atoms, 1,024 k-points, 46 bands, k·p interpolation between the k-points): 31 s on 4 vCPUs (Intel Xeon)."]}}